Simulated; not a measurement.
{"formula": "LuCo3", "space_group": "R-3m", "property": "relaxed structure and ground state", "method": {"name": "LDA", "program": "dft", "in_general": "The crystal is relaxed with density functional theory in a plane-wave PAW code, using LDA, the local density approximation, with spin. DFT starts from a learned potential's guess (PET-MAD or PET-OMat) where that lies near the starting structure, and from the starting structure too where the guess goes far. A few collinear magnetic orders are tried wherever a moment survives, and the relaxation keeps the starting symmetry unless such an order lowers it. All this is at 0 K, for perfectly ordered crystals, without zero-point energy, spin–orbit coupling, a Hubbard U or long-range dispersion forces.", "caveats": ["Its PAW files were made for PBE, and in tests two programs' LDA formation energies typically differed by 0.01 eV per atom, and by 0.02 in oxides."]}, "values": {"volume_Å3_per_atom": 12.6, "density_g_per_cm3": 11.59, "formation_energy_eV_per_atom": -0.259, "band_gap_eV": 0.0, "magnetic_order": "ferromagnetic", "net_spin_moment_μB_per_formula_unit": 1.24, "largest_atomic_spin_moment_μB": 0.75}, "structure": {"cell": {"a": 4.745, "c": 23.269}, "sites": [["Lu", "3a", 0, 0, 0], ["Lu", "6c", 0, 0, 0.1399], ["Co", "3b", 0, 0, 0.5], ["Co", "6c", 0, 0, 0.333], ["Co", "18h", 0.1671, 0.8329, 0.2522]], "relaxed_in": "LDA", "starting_structure": "a calculated one from the Materials Project", "before_relaxation": {"space_group": "R-3m", "cell": {"a": 4.92, "c": 24.166}, "sites": [["Lu", "3a", 0, 0, 0], ["Lu", "6c", 0, 0, 0.1397], ["Co", "3b", 0, 0, 0.5], ["Co", "6c", 0, 0, 0.3346], ["Co", "18h", 0.1652, 0.8348, 0.2514]]}}, "notes_on_the_results": {"notes": ["Relaxed LuCo₃: space group R-3m, 12 atoms in the primitive cell, 12.60 Å³ per atom, 11.59 g/cm³", "Neighbours: Lu1 has 18 Co (6 at 2.74 and 12 at 3.03 Å) and 2 Lu at 3.25 Å. Lu2 has 12 Co (6 at 2.74, 3 at 2.81 and 3 at 2.95 Å) and 4 Lu (3 at 3.01 and 1 at 3.25 Å). Co1 has 6 Co at 2.41 Å and 6 Lu at 2.81 Å [icosahedron]. Co2 has 9 Co (3 at 2.33, 3 at 2.34 and 3 at 2.74 Å) and 3 Lu at 2.74 Å. Co3 has 7 Co at 2.33 to 2.41 Å and 5 Lu (2 at 2.74, 1 at 2.95 and 2 at 3.03 Å) [icosahedron].", "Formation energy: −0.259 eV per atom, from hcp Lu (space group P6_3/mmc) and ferromagnetic hcp Co (space group P6_3/mmc).", "Magnetism: ferromagnetic, with a net moment of 1.24 μB per formula unit (μ₀M = 0.286 T). The moments within atomic spheres, whose radii are about 0.4 of each atom's shortest bond and so grow with it, are Lu1 −0.03, Lu2 −0.05, Co1 0.45, Co2 0.75, Co3 0.35 μB.", "This is the lowest state found from 13 collinear starts. On the structure relaxed from parallel spins, rougher runs with fewer k-points give the states these energies in meV per magnetic atom, by the share of Co3–Co3 pairs that are opposed: parallel, 0; all at 4.21 Å (0.3 to 0.7 μB on only 8/9 of the Co), +15.4; no moments, +21. With each relaxed and with the full k-points, the best other state lies 13.3 meV per magnetic atom higher. The atoms that count as magnetic here are 1/3 of the Co.", "Band gap (LDA): none, so it is a metal. The density of states at the Fermi level, averaged over about 0.1 eV, is 1.42 per eV per atom. Its spin polarisation is 45%, in favour of the minority spin."]}, "run_times": {"this_calculation": ["LDA single point, 9 runs: from 17 s (12 atoms, 64 k-points, spin-polarised) to 98 s (24 atoms, 128 k-points, spin-polarised, light settings) on 4 vCPUs (Intel Xeon), summing to 8.7 min.", "LDA single point, 2 runs (spin-polarised): 29 s (12 atoms, 784 k-points) and 38 s (24 atoms, 392 k-points) on 16 vCPUs (Intel Xeon).", "LDA relaxation, 3 runs (spin-polarised, 6 steps): from 18 s (12 atoms, 256 k-points) to 99 s (24 atoms, 392 k-points) on 16 vCPUs (Intel Xeon), summing to 2.5 min.", "LDA relaxation (12 atoms, 256 k-points, 5 steps): 22 s on 4 vCPUs (Intel Xeon).", "LDA single point, 5 runs (12 atoms, 256 k-points, spin-polarised, light settings): 67 s to 2.8 min each on 4 vCPUs (Intel Xeon), summing to 8.9 min.", "LDA single point (12 atoms, 256 k-points, spin-polarised, light settings): 99 s on 16 vCPUs (Intel Xeon).", "LDA single point with band energies (12 atoms, 784 k-points, bands at 154 k-points, spin-polarised): 60 s on 16 vCPUs (Intel Xeon).", "Together these used 2.9 vCPU-hours."]}}